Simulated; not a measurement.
{"formula": "TiCo2Ga5", "space_group": "I4/mmm", "property": "relaxed structure and formation energy", "method": {"name": "r²SCAN", "program": "dft", "known_error": "On magnetic metals in our tests, it missed measured formation enthalpies by 0.08 eV per atom and volumes by 2% on average. Its competing phases and elements may have used any of our builds. Put on one zero, their energies agreed within 0.13 meV per atom in nine of ten, but about one magnetic run in fifty ended in another state."}, "notes": ["A learned potential took the relaxation's first steps, and DFT finished it. No distortion of lower symmetry was looked for, except any that an order of spins or orbitals brings, so the crystal may be unstable against one.", "The hull is built from a list of measured and predicted phases of these elements, in the same method. Most of those were relaxed by a learned potential and then loosely by DFT, which in a few left the potential's cell as it was.", "In our tests the cohesive energies of 22 transition metals missed by 0.4 eV per atom on average, and a compound carries its elements' errors in proportion.", "The states at the Fermi level are averaged over about 0.1 eV.", "A label such as Ga1 counts that element's sites, in the structure's order.", "The formation energy is relative to ω-Ti (lower in r²SCAN than its usual form), ferromagnetic fcc Co (lower in r²SCAN than its usual form) and α-Ga.", "Our list of phases has no other structure of this formula, so none was compared.", "r²SCAN puts the magnetic metals Cr, Fe and Co too low in energy beside many of their compounds, so one that has been made can seem unstable, most of all where that element is among its competing phases. In our tests, the formation energies of CoSb, Co₂P, Zr₂Co, HfCo₂, FeGe, FeSi and Cr₃Si lay about 0.1 to 0.2 eV per atom above measured ones, but those of Pt's alloys with Cr or Fe (CrPt₃, FePt, FePt₃ and Fe₃Pt) lay about as far below."], "caution": "Some of these results are doubtful; see the notes after them.", "values": {"formation_energy_eV_per_atom": -0.277, "energy_above_hull_meV_per_atom": 46, "cohesive_energy_eV_per_atom": 3.82, "band_gap_eV": 0.0, "states_at_fermi_level_per_eV_per_atom": 0.47, "unenhanced_sommerfeld_coefficient_mJ_per_K2_per_mol_of_atoms": 1.1, "density_g_per_cm3": 7.86, "volume_Å3_per_atom": 13.58, "magnetic_order": "ferromagnetic", "kind_of_order_is_decided_in_this_method": false, "net_moment_μB_per_formula_unit": 0.71, "dimensions_of_bonding": 3, "is_polar": false, "nearest_neighbours_Å": {"Co–Ga": 2.38, "Ti–Ga": 2.73}, "neighbours": {"Ti": "12 Ga (4 at 2.73 and 8 at 2.86 Å) [cuboctahedron]", "Co": "8 Ga (4 at 2.38 and 4 at 2.56 Å) and 4 Co at 2.74 Å [distorted cuboctahedron]", "Ga1": "4 Ti at 2.73 Å and 8 Ga at 2.86 Å [cuboctahedron]", "Ga2": "4 Co (2 at 2.38 and 2 at 2.56 Å), 6 Ga (4 at 2.73 and 2 at 2.86 Å) and 2 Ti at 2.86 Å"}, "shortest_distances_of_other_pairs_Å": {"Ti–Co": 3.5, "Ti–Ti": 3.86}, "lowest_mixture_of_other_formulas": [{"formula": "TiCoGa5", "space_group": "P4/mmm", "share_of_atoms": 0.583, "formation_energy_eV_per_atom": -0.321, "structure_is_from": "the Materials Project"}, {"formula": "CoGa2", "space_group": "P4/mmm", "share_of_atoms": 0.25, "formation_energy_eV_per_atom": -0.204, "structure_is_by_analogy": true}, {"formula": "Co2TiGa", "space_group": "Fm-3m", "share_of_atoms": 0.167, "formation_energy_eV_per_atom": -0.509, "structure_is_from": "the Materials Project"}], "energy_above_that_mixture_meV_per_atom": 46}, "structure": {"cell": {"a": 3.859, "c": 14.589}, "sites": [["Ti", "2a", 0, 0, 0], ["Co", "4e", 0, 0, 0.2397], ["Ga", "2b", 0, 0, 0.5], ["Ga", "8g", 0, 0.5, 0.1447]], "relaxed_in": "r²SCAN", "before_relaxation": {"source": "a guess, made by putting other elements into a known structure and scaling its cell", "space_group": "I4/mmm", "cell": {"a": 3.947, "c": 14.516}, "sites": [["Ti", "2a", 0, 0, 0], ["Co", "4e", 0, 0, 0.242], ["Ga", "2b", 0, 0, 0.5], ["Ga", "8g", 0, 0.5, 0.1462]]}}, "notes_on_the_results": {"notes": ["The magnetic order is undecided, since the lowest states are too close to rank with confidence. DFT often gives a metal weak moments that the real one lacks, so this one's may not be real."]}, "run_times": {"relaxation_and_ground_state": ["The learned potential PET-OMat, first guess at the structure, which DFT may not use (8 atoms): 11 s on 4 vCPUs (AMD EPYC).", "r²SCAN single point, 10 runs: from 8 s (8 atoms, 400 k-points, light settings) to 43 s (16 atoms, 196 k-points, spin-polarised, light settings) on 4 vCPUs (AMD EPYC), summing to 3.4 min.", "r²SCAN single point, 6 runs (16 atoms, spin-polarised): from 11 s (200 k-points, light settings) to 44 s (400 k-points) on 16 vCPUs (AMD EPYC), summing to 2.6 min.", "r²SCAN relaxation, 6 runs (400 k-points, spin-polarised): from 12 s (8 atoms, 6 steps) to 1.7 min (16 atoms, 7 steps) on 16 vCPUs (AMD EPYC), summing to 6.1 min.", "r²SCAN relaxation (8 atoms, 400 k-points, 5 steps): 15 s on 4 vCPUs (AMD EPYC).", "r²SCAN single point with band energies (8 atoms, 800 k-points, bands at 184 k-points, spin-polarised): 17 s on 16 vCPUs (AMD EPYC).", "Together these used 2.6 vCPU-hours."]}}